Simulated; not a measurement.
{"formula": "CaGeSe2", "space_group": "Pm", "property": "spin–orbit splittings at the band edges", "method": {"name": "r²SCAN with spin–orbit coupling", "program": "dft", "known_error": "In our tests on 11 semiconductors with no atom heavier than tellurium, r²SCAN's split-off energies were typically 5% under the measured ones (in Carrier and Wei, arXiv:cond-mat/0403409), while its gaps are usually too narrow, and its spin splittings have had only one test against measurement (Sakano et al., arXiv:1205.3005)."}, "notes": ["The bands, and so the gap, were made self-consistent with spin–orbit coupling, with no atom moved.", "Coordinates of k are in the reciprocal axes of the conventional cell."], "caution": "The crystal's structure or ground state is in some doubt; see the notes after the results.", "values": {"r²SCAN_gap_without_the_coupling_eV": 0.96, "r²SCAN_gap_with_the_coupling_eV": 0.87, "valence_top_at": "near k = (0.5, 0.05, −0.5)", "conduction_bottom_at": "near k = (0.5, 0.05, −0.5)", "valence_spin_splitting_meV": 82, "conduction_spin_splitting_meV": 88}, "structure": {"cell": {"a": 4.203, "b": 4.056, "c": 5.879, "beta": 91.19}, "sites": [["Ca", "1a", 0, 0, 0], ["Ge", "1b", 0.4433, 0.5, 0.5369], ["Se", "1a", 0.0406, 0, 0.5036], ["Se", "1b", 0.4957, 0.5, 0.9758]], "relaxed_in": "r²SCAN+rVV10", "starting_structure": "a calculated one from the Alexandria database"}, "ground_state": {"method": "r²SCAN+rVV10", "program": "dft", "energy_above_hull_meV_per_atom": 37, "magnetic_order": "none"}, "notes_on_the_results": {"notes": ["Without the coupling, neither edge is a threefold level that lies clear of the other bands, so no split-off energy is given.", "Spins at the valence edge: the band's two branches lie 82 meV apart. The edge lies 0.073 Å⁻¹ from the zone-boundary point k = (0.5, 0, −0.5), where time reversal makes them meet, and 68 meV higher than the band there. The mean of the two branches is higher at the edge too, and without the coupling the edge already lies 0.07 Å⁻¹ from that point. So it has been moved by something besides the splitting, and no linear coefficient describes it. Close to that point the band's branches part by 2αk, with α of 0.64 eV Å along [0 1 0], 0.09 roughly along [3 0 −2], and next to nothing at right angles to both, which doesn't count as the edge's.", "Spins at the conduction edge: the band's two branches lie 88 meV apart. The edge lies 0.078 Å⁻¹ from the zone-boundary point k = (0.5, 0, −0.5), where time reversal makes them meet, and 84 meV lower than the band there. The mean of the two branches is lower at the edge too, and without the coupling the edge already lies 0.08 Å⁻¹ from that point. So it has been moved by something besides the splitting, and no linear coefficient describes it. Close to that point the band's branches part by 2αk, with α of 0.76 eV Å along [0 1 0], 0.53 along [1 0 2], and next to nothing at right angles to both, which doesn't count as the edge's.", "The remaining notes are on the crystal's structure and ground state.", "At its size, the gap in r²SCAN+rVV10 is typically 20 to 40% too narrow, by our tests, and can be under half the real one."]}, "run_times": {"this_property": ["r²SCAN single point, 2 runs (4 atoms): 6 s (96 k-points) and 21 s (392 k-points) on 4 vCPUs (Intel Xeon).", "r²SCAN single point with band energies, 4 runs (4 atoms, 96 k-points): from 6 s (bands at 34 k-points) to 12 s (bands at 181 k-points) on 4 vCPUs, summing to 35 s.", "r²SCAN+SOC single point with band energies (4 atoms, 96 k-points, with a search for the band edges over many further k-points): 22 s on 16 vCPUs (AMD EPYC).", "Together these used 10 vCPU-minutes."]}}